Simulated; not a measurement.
{"formula": "Nb3V3Pt2", "space_group": "R32", "property": "magnetic ordering temperature, exchange couplings and magnons", "method": {"name": "r²SCAN linear response, with a classical Monte Carlo", "program": "The DFT code and UppASD 6.0.2"}, "notes": ["The spins are turned slightly, with all the electrons free to relax, and the energy is mapped on E = −Σ J e·e over pairs of unit vectors, so a positive J favours parallel spins.", "The model leaves out anisotropy, which can hold a collinear order against a small gain.", "The Curie–Weiss temperature is much rougher than an ordering temperature, and can have the wrong sign where couplings compete.", "A coupling's neighbours are the number of such pairs that an atom of its first site has, on average.", "The values leave out spin–orbit coupling.", "The remaining notes are on the crystal's structure and ground state.", "A non-collinear magnetic order, of which none was calculated, may be lower.", "r²SCAN can give a metal moments that are too large, or that the real one lacks, and can choose the wrong order."], "caution": "Some of these results are doubtful; see the notes after them.", "structure": {"cell": {"a": 7.058, "c": 8.715}, "sites": [["Nb", "9d", 0.2569, 0, 0], ["V", "9e", 0.7583, 0, 0.5], ["Pt", "6c", 0, 0, 0.2488]], "relaxed_in": "r²SCAN", "starting_structure": "a calculated one from the Open Quantum Materials Database"}, "values": {"curie_temperature_K": null, "mean_field_temperature_K": null, "curie_weiss_temperature_K": 37, "model_keeps_the_order": false, "magnon_bandwidth_meV": null, "mean_spins_with_what_they_induce_μB": {"V": 0.79}, "chief_couplings": [{"pair": "V–V", "distance_Å": 2.96, "neighbours": 0.667, "spins": "parallel", "J_meV": -5.59}, {"pair": "V–V", "distance_Å": 2.96, "neighbours": 1.33, "spins": "opposed", "J_meV": -3.71}, {"pair": "V–V", "distance_Å": 3.11, "neighbours": 2, "spins": "67% opposed", "J_meV": -3.31}, {"pair": "V–V", "distance_Å": 4.66, "neighbours": 4, "spins": "67% opposed", "J_meV": {"from": -2.49, "to": -1.69}}, {"pair": "V–V", "distance_Å": 4.74, "neighbours": 1.33, "spins": "opposed", "J_meV": -1.42}, {"pair": "V–V", "distance_Å": 4.74, "neighbours": 2.67, "spins": "half opposed", "J_meV": -0.61}, {"pair": "V–V", "distance_Å": 5.0, "neighbours": 2, "spins": "parallel", "J_meV": 7.01}, {"pair": "V–V", "distance_Å": 5.0, "neighbours": 4, "spins": "parallel", "J_meV": 2.21}, {"pair": "V–V", "distance_Å": 7.06, "neighbours": 2, "spins": "parallel", "J_meV": 2.84}, {"pair": "V–V", "distance_Å": 7.06, "neighbours": 4, "spins": "parallel", "J_meV": 1.0}, {"pair": "V–V", "distance_Å": 10.01, "neighbours": 2, "spins": "parallel", "J_meV": -6.31}, {"pair": "V–V", "distance_Å": 10.01, "neighbours": 4, "spins": "parallel", "J_meV": 0.12}]}, "ground_state": {"method": "r²SCAN", "program": "dft", "energy_above_hull_meV_per_atom": 29, "magnetic_order": "ferrimagnetic"}, "notes_on_the_results": {"notes": ["In this calculation it is a metal. The moment on Nb (0.13 μB) counts as induced, and not as a spin. Induced moments are by Hirshfeld's partitioning.", "All of one atom's couplings add up to: V +25.2 meV. In such a sum each counts as positive where it favours this order. The model fades them out between 12 and 24 Å, and each sum is of the faded ones, though the chief couplings are given whole. Couplings that aren't listed change these sums markedly. Pairs that the crystal's symmetry relates have different couplings in this order, which no Heisenberg model on a rigid lattice would give. The couplings are therefore averaged, and then add up to: V +26.8 meV. In the model, parallel spins lie 8.7 meV per spin above this order, with the structure held.", "Cooled in UppASD, the model ends in a spiral or canted state, 12 meV per spin below this order. That gain is 46.6% of the cooled state's energy. In that state the V–V pairs at 10.01 Å that are parallel in this order have a mean cosine of −0.22, and the V–V pairs at 15.01 Å that are parallel in this order have a mean cosine of −0.90. That is for the averaged couplings. With those that were calculated, a small turn lowers this order's energy markedly, so a canted state or another order may lie lower.", "In a classical Monte Carlo (UppASD) the cooled state orders at 148 K, against 191 K in mean field. Since that state isn't the collinear order that was calculated, neither of its temperatures is given as a value. Couplings from small turns may not hold so far from the calculated order, so they suggest only that turning some spins would lower it. Moments this small change their size as they turn, which the model leaves out, so the temperatures may be wrong by a factor of two or more. In a ferrimagnet the Curie–Weiss temperature describes only the susceptibility far above the transition, and says little about the transition itself.", "The response is on a k-mesh of 686 points, with a smearing of 0.1 eV.", "A metal's distant couplings converge slowly. In our test on 142 metals of up to 16 atoms, by the force theorem, a k-mesh 1.5 times as fine, with the couplings faded out by 36 Å, changed the mean-field temperature by a median 1%. It changed those stiffnesses and magnon speeds that we would give as values by a median 3%, and one in ten by over 14%, and it reversed the order's stability against small turns in 9 of the metals."]}, "run_times": {"this_property": ["r²SCAN single point (8 atoms, 128 k-points, spin-polarised, light settings): 30 s on 4 vCPUs (Intel Xeon).", "r²SCAN single point with exchange couplings (8 atoms, 686 k-points, spin-polarised): 25 min on 16 vCPUs (Intel Xeon).", "UppASD, classical Heisenberg Monte Carlo temperature scan with the model's ground state (3 spins and 2,058 couplings per cell, supercells of some thousands of spins): 12 min on 4 vCPUs (AMD EPYC).", "Together these used 7.5 vCPU-hours."]}}